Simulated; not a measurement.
{"formula": "Mg3Ag5In", "space_group": "P6_3/mcm", "property": "electric field gradients and quadrupole couplings", "method": {"name": "r²SCAN", "program": "dft", "known_error": "In our tests on 74 crystals, 83 quadrupole couplings of various elements lay typically 10% from the measured ones, and within 25% four times in five, though small ones can be far off."}, "notes": ["Spin–orbit coupling is left out, which can move the gradients at and beside In. In our tests it moved some heavy elements' by next to nothing, and Bi's in Bi₂Se₃ by over half."], "caution": "Some of these results are doubtful; see the notes after them.", "structure": {"cell": {"a": 8.142, "c": 5.756}, "sites": [["Mg", "6g", 0.357, 0, 0.25], ["Ag", "4d", "1/3", "2/3", 0], ["Ag", "6g", 0.682, 0, 0.25], ["In", "2b", 0, 0, 0]], "relaxed_in": "r²SCAN", "starting_structure": "a calculated one from the Alexandria database"}, "values": {"sites": null}, "ground_state": {"method": "r²SCAN", "program": "dft", "energy_above_hull_meV_per_atom": 48, "magnetic_order": "none"}, "notes_on_the_results": {"notes": ["The gradients are for atoms at rest. Vzz is the tensor's principal value of largest size, in 10²¹ V/m², and η its asymmetry. C_Q is the size of eQVzz/h, for ¹¹⁵In, which has spin 9/2 and Q = +772 mb (Stone, IAEA, INDC(NDS)-0833, 2021). A site's number counts its element's sites in the structure's order. None is given as a value, since a gradient at In didn't settle.", "The gradient at In didn't settle, since its Vzz of about +1.83 changes by 0.81 on a coarser mesh of k-points.", "Vzz at other sites: Mg −0.56 (with η = 0.85, so of unsure sign), Ag1 −5.58, Ag2 −1.61.", "At another element's site that isn't called unsure, a coarser mesh of k-points may change the gradient by up to a quarter, or by 0.04 × 10²¹ V/m² where it is small."]}, "run_times": {"this_property": ["r²SCAN single point with electric field gradients (18 atoms, 704 k-points): 20 s on 16 vCPUs (Intel Xeon).", "r²SCAN single point with electric field gradients (18 atoms, 324 k-points): 38 s on 4 vCPUs (Intel Xeon).", "Together these used 7.9 vCPU-minutes."]}}